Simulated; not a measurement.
{"formula": "NiGe3P4", "space_group": "I-42m", "property": "optical response and colour of a metal", "method": {"name": "r²SCAN", "program": "dft", "known_error": "In our tests on 21 metals, its reflectance near 633 nm missed the measured one by 4 percentage points in the median, but by 19 to 28 in copper, TiN and AuAl₂, and in an earlier test by 38 in VN."}, "notes": ["The spectrum is that of independent particles, without local fields or spin–orbit coupling. The free electrons' damping isn't calculated, but taken as 0.1 eV. The transitions between bands are smeared by 0.1 eV, and their lifetimes, which would smooth peaks and dips, are left out.", "A reflectance is a flat surface's at normal incidence, and the colour is that of its mirror reflection in daylight. They and ε are means over polarisations. The film is free-standing and has that mean ε, and the sunlight is AM1.5G. The sphere is far smaller than the wavelength, and a value for a range is a mean over photon energy."], "caution": "Some of these results are doubtful; see the notes after them.", "structure": {"cell": {"a": 5.316, "c": 10.658}, "sites": [["Ni", "2a", 0, 0, 0], ["Ge", "2b", 0, 0, 0.5], ["Ge", "4d", 0, 0.5, 0.25], ["P", "8i", 0.2336, 0.2336, 0.1154]], "relaxed_in": "r²SCAN", "starting_structure": "a calculated one from the Alexandria database"}, "values": {"unscreened_plasma_energy_of_free_electrons_eV": null, "polarisation_of_plasmon_and_onset": "none, as they are those of the mean ε", "lowest_plasmon_eV": null, "interband_onset_eV": null, "reflectance_percent": {"450 nm": 49, "550 nm": 49, "633 nm": 45, "650 nm": 46}, "permittivity_at_633_nm": {"ε1": 15, "ε2": 16}, "interband_ε2": {"0.5 eV": 2.5, "0.75 eV": 3.9, "1 eV": 7.4, "1.25 eV": 12, "1.5 eV": 16, "2 eV": 16, "3 eV": 15, "5 eV": 15}, "colour_CIELAB": {"L*": 75, "a*": -2, "b*": 0, "C*": 3}, "sunlight_absorbed_by_an_opaque_piece_percent": 53, "daylight_through_a_10_nm_film_percent": 21, "width_of_hyperbolic_range_eV": 0.0, "absorption_of_a_small_sphere_in_water_um2_per_um3": {"400 to 700 nm": 9.9, "700 to 1350 nm": 2.3}, "mean_interband_ε2_from_800_to_2500_nm": 8.5}, "ground_state": {"method": "r²SCAN", "program": "dft", "energy_above_hull_meV_per_atom": 7, "magnetic_order": "none"}, "notes_on_the_results": {"notes": ["In this method it is a semimetal, whose few free carriers depend on how the Fermi level is smeared. Their plasma energy comes out under 0.1 eV, which is too rough to count as a value, and the plasmon gets none either.", "Up to 8 eV, the mean ε₂ of the transitions between bands has local peaks of 19 at 1.7 eV, 21 at 2.4 eV and 17 at 5.2 eV. It is already over 1 at 0.3 eV, the lowest energy that is looked at, so no onset is given.", "The absorption of a small sphere of it in water has no strong, clear peak between 0.5 and 5 eV, but rises to 27 μm² per μm³ by 5 eV. The sphere's plasmon needs ε₁ near −3.5 and a small ε₂.", "From 2.90 eV to 3.41 eV, ε₁ is negative for one polarisation and positive for another, and that is the widest of several such stretches. But to count as hyperbolic it has to be larger in size than ε₂ in both, and no such range is 0.05 eV wide. Within that stretch it comes nearest at 3.04 eV, where ε is 4.4 + 12i across c and −3.1 + 17i along c.", "The remaining notes are on the crystal's structure and ground state.", "The ground state's bands, in r²SCAN, touch or overlap only slightly, and that functional can close a real gap."]}, "run_times": {"this_property": ["r²SCAN single point with independent-particle optics (8 atoms, 392 k-points, 50 empty bands): 4.8 min on 4 vCPUs (AMD EPYC)."]}}